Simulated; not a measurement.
{"formula": "HoMn2O5", "space_group": "Pbam", "property": "relaxed structure and formation energy", "method": {"name": "r²SCAN+U (U = 1.7 eV on Mn)", "program": "our DFT code", "known_error": "On oxides and halides with a U in our tests, it missed measured formation enthalpies by 0.03 eV per atom and volumes by 1% on average. Its competing phases and elements may have used any of our builds. Put on one zero, their energies agreed within 0.13 meV per atom in nine of ten, but about one magnetic run in fifty ended in another state."}, "notes": ["A learned potential took the relaxation's first steps, and DFT finished it. No distortion of lower symmetry was looked for, except any that an order of spins or orbitals brings, so the crystal may be unstable against one.", "The hull is built from a list of measured and predicted phases of these elements, in the same method. Most of those were relaxed by a learned potential and then loosely by DFT, which in a few left the potential's cell as it was.", "The energies of the metals with a U, and of O₂, F₂ and Cl₂, each have a shift that is fitted to measured formation enthalpies.", "A label such as Mn1 counts that element's sites, in the structure's order.", "The formation energy is relative to hcp Ho (taken without spin, though weak 5d moments would lower that metal by about 20 meV per atom in r²SCAN with 4f frozen), Mn's fitted energy and O₂'s fitted energy.", "Our list of phases has no other structure of this formula, so none was compared.", "Ho is calculated as trivalent, with its 4f electrons held in the core, so their moment and levels are left out. Its PAW file is pslibrary's, regenerated with an added f projector that was set by agreement with VASP.", "Holding 4f in the core leaves false steps in formation energy from one lanthanide to the next. In our tests against measurement, and relative to La₂O₃, the sesquioxides in plain r²SCAN are bound too weakly by 0.4 eV for each Pr, 0.25 for Nd and 0.1 for Sm, and too strongly by up to 0.1 for Tb to Er and 0.2 for Tm. Gd's and Lu's, with 4f in the valence, are 0.15 and 0.2 too weak on that scale. The steps are smaller in alloys. The energy above the hull mostly cancels these steps. A frozen 4f shell overstates the lanthanides' contraction. In our r²SCAN tests against measured cells, insulators' volumes were typically 2% too large with Pr or Nd and 1 to 2% too small with Dy to Tm, against 0.5% too large with Y, La or Lu.", "Its gap is called direct or indirect in the zone of the magnetic cell, which is twice as large as the crystal's primitive cell and folds its bands.", "In our tests on oxides, the gap in r²SCAN with a U missed measured ones by 0.5 eV on average, and was about as often too wide as too narrow.", "r²SCAN+U can choose the wrong magnetic order, or give one to a crystal that really has none."], "caution": "Some of these results are doubtful; see the notes after them.", "values": {"formation_energy_eV_per_atom": -2.698, "energy_above_hull_meV_per_atom": 0, "band_gap_eV": 1.75, "gap_is_direct": false, "least_direct_gap_eV": 1.78, "density_g_per_cm3": 6.8, "volume_Å3_per_atom": 10.83, "magnetic_order_without_4f_moments": "antiferromagnetic", "kind_of_order_is_decided_in_this_method": true, "net_moment_without_4f_moments_μB_per_formula_unit": 0.0, "dimensions_of_bonding": 3, "is_polar": false, "nearest_neighbours_Å": {"Mn–O": 1.86, "Ho–O": 2.31}, "neighbours": {"Ho": "8 O at 2.31 to 2.46 Å", "Mn1": "6 O (2 at 1.86, 2 at 1.91 and 2 at 1.92 Å) [MnO₆ octahedron, angles 83 to 97°]", "Mn2": "5 O (2 at 1.91, 2 at 1.93 and 1 at 2.02 Å) [MnO₅ square pyramid]", "O1 and O2": "2 Mn at 1.92 to 1.93 Å (95 to 97° apart) and 2 Ho at 2.31 to 2.41 Å", "O3": "3 Mn (2 at 1.86 and 1 at 2.02 Å)", "O4": "2 Mn at 1.91 Å (121° apart) and 2 Ho at 2.32 and 2.46 Å"}, "shortest_distances_of_other_pairs_Å": {"Mn–Mn": 2.79, "Ho–Mn": 3.27, "Ho–Ho": 3.5}, "lowest_mixture_of_other_formulas": [{"formula": "Ho2Mn2O7", "space_group": "Fd-3m", "share_of_atoms": 0.688, "formation_energy_eV_per_atom": -2.944, "structure_is_from": "the Materials Project"}, {"formula": "Mn2O3", "space_group": "Pbca", "share_of_atoms": 0.312, "formation_energy_eV_per_atom": -2.018, "structure_is_from": "the Materials Project"}], "energy_above_that_mixture_meV_per_atom": -43}, "measured": ["Measured: density 6.69 g/cm³ (X-ray)."], "structure": {"cell": {"a": 7.211, "b": 8.462, "c": 5.679}, "sites": [["Ho", "4g", 0.1365, 0.3289, 0], ["Mn", "4e", 0, 0, 0.2542], ["Mn", "4h", 0.0865, 0.6512, 0.5], ["O", "4f", 0, 0.5, 0.27], ["O", "4g", 0.1636, 0.0567, 0], ["O", "4h", 0.1511, 0.0685, 0.5], ["O", "8i", 0.1066, 0.7939, 0.2414]], "relaxed_in": "r²SCAN+U (U = 1.7 eV on Mn)", "before_relaxation": {"source": "a calculated one from the Materials Project", "space_group": "Pbam", "cell": {"a": 7.21, "b": 8.45, "c": 5.673}, "sites": [["Ho", "4g", 0.1371, 0.3292, 0], ["Mn", "4e", 0, 0, 0.2538], ["Mn", "4h", 0.0878, 0.6511, 0.5], ["O", "4f", 0, 0.5, 0.2705], ["O", "4g", 0.164, 0.0569, 0], ["O", "4h", 0.153, 0.0674, 0.5], ["O", "8i", 0.1067, 0.7936, 0.2426]]}}, "notes_on_the_results": {"notes": ["Through its 8 O, Ho shares edges with 3 Ho and 6 Mn, and corners with 2 Ho and 4 Mn. Through its 6 O, Mn1 shares edges with 4 Ho and 2 Mn, and corners with 4 Mn (Mn–O–Mn 121 to 131°). Through its 5 O, Mn2 shares edges with 2 Ho and 1 Mn, and corners with 4 Ho and 4 Mn (Mn–O–Mn 121 to 131°).", "The relaxed crystal is itself among the listed phases, one from the Materials Project, and the Materials Project or the COD lists a sample in its space group.", "Occupations of the d shells' natural orbitals, out of 1 for each spin, with U = 1.7 eV on Mn: Mn1, majority 0.99 × 3, 0.51, 0.48 and minority 0.33, 0.31, 0.13, 0.12, 0.11; Mn2, majority 1.00, 0.99 × 2, 0.96, 0.46 and minority 0.26, 0.14, 0.09, 0.08, 0.07.", "The electrons with a U may settle in several states, and this is the lowest that a search found in this cell."]}, "run_times": {"relaxation_and_ground_state": ["The learned potential PET-OMat, first guess at the structure, which DFT may not use (32 atoms): 11 s on 4 vCPUs (Intel Xeon).", "Our DFT code, r²SCAN+U single point, 10 runs (32 atoms, spin-polarised): from 24 s (24 k-points, light settings) to 46 s (24 k-points) on 4 vCPUs (AMD EPYC), summing to 6.0 min.", "Our DFT code, r²SCAN+U single point, 44 runs (spin-polarised): from 8 s (32 atoms, 24 k-points, light settings) to 94 s (64 atoms, 64 k-points) on 16 vCPUs (AMD EPYC), summing to 17 min.", "Our DFT code, r²SCAN+U search for the lowest filling of the orbitals, 2 runs (spin-polarised, light settings): 57 s (64 atoms, 6 k-points) and 64 s (32 atoms, 8 k-points) on 4 vCPUs (AMD EPYC).", "Our DFT code, r²SCAN+U relaxation, 4 runs (spin-polarised): from 29 s (32 atoms, 24 k-points, 5 steps) to 54 s (64 atoms, 12 k-points, 5 steps) on 16 vCPUs (AMD EPYC), summing to 3.0 min.", "Our DFT code, r²SCAN+U single point with band energies, 2 runs (64 atoms, 64 k-points, spin-polarised): 2.4 min (bands at 23 k-points) and 2.6 min (bands at 33 k-points) on 16 vCPUs (AMD EPYC).", "Together these used 7.1 vCPU-hours."]}}